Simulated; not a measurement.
{"formula": "HgC4N2H4Br2", "space_group": "Imma", "property": "Bader charges", "method": {"name": "r²SCAN+rVV10, with Bader's analysis of the density", "program": "our DFT code", "known_error": "In our tests on over 100 crystals, our DFT code's and VASP's mean charges of an element differed by 0.01 e in the median, and by about 0.3 e at most, in perchlorates, where our DFT code's match a calculation with all the electrons."}, "notes": ["Sites are numbered by element in the order of the structure's list, and are given only where an element's atoms differ by 0.05 e or more.", "A Bader charge is not an oxidation state: in a salt it's usually smaller, and in an alloy it also counts how the atoms share the space.", "Our own script averages the atoms' charges, and gives any maximum of the density on a bond between two like atoms of a non-metal or metalloid to those atoms.", "The values leave out spin–orbit coupling.", "The remaining notes are on the crystal's structure and ground state.", "Another structure of this formula may hold other molecules, as an isomer does, and then isn't a form of the same compound.", "The gap in r²SCAN+rVV10 is typically 20 to 30% too narrow, by our tests."], "caution": "The crystal's structure or ground state is in some doubt; see the notes after the results.", "values": {"mean_charges_e": {"Hg": 0.85, "C": 0.27, "N": -0.71, "H": 0.13, "Br": -0.52}, "charges_of_unlike_sites_e": {"C1": 0.01, "C2": 0.54}, "mean_basin_volumes_Å3": {"Hg": 20.1, "C": 10.8, "N": 12.5, "H": 5.7, "Br": 35.6}}, "structure": {"cell": {"a": 7.326, "b": 7.582, "c": 13.137}, "sites": [["Hg", "4c", 0.25, 0.25, 0.25], ["C", "8i", 0.094, 0.25, 0.5934], ["C", "8i", 0.182, 0.25, 0.4995], ["N", "8i", 0.0898, 0.25, 0.4125], ["H", "8i", 0.1707, 0.25, 0.0078], ["H", "8i", 0.1723, 0.25, 0.6632], ["Br", "8h", 0, 0.0015, 0.1734]], "relaxed_in": "r²SCAN+rVV10", "starting_structure": "a measured one from the Crystallography Open Database"}, "ground_state": {"method": "r²SCAN+rVV10", "program": "our DFT code", "energy_above_hull_meV_per_atom": 300, "magnetic_order": "none"}, "notes_on_the_results": {"notes": ["The remaining notes are on the crystal's structure and ground state.", "Its volume ends 6% smaller than in the measured structure from which it began. The calculation leaves out thermal and zero-point expansion.", "The crystal's relaxation began in space group C2/c with 26 atoms in the primitive cell, and ended within 0.03 Å of the higher symmetry of space group Imma.", "Another structure of this formula, in space group C2/m, lies 50 meV per atom below the crystal."]}, "run_times": {"this_property": ["Our DFT code, r²SCAN+rVV10 single point with Bader charges (26 atoms, 5×5×5 k-mesh): 18 s on 16 vCPUs (Intel Xeon)."]}}